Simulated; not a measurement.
{"formula": "CuH", "space_group": "P6_3mc", "property": "the elastic constants, and the bulk, shear and Young's moduli, in a hybrid", "method": {"name": "small strains in a hybrid, starting from the crystal as relaxed in HSEsol", "program": "dft", "run_in": "HSEsol", "as_run": ["The DFT code strained the relaxed crystal in HSEsol. Its stresses are corrected for a coarse k-mesh by runs of r²SCAN."], "in_general": "The crystal is strained slightly along each independent direction, in the hybrid that relaxed it and its own magnetic order. Each cell's atoms are relaxed on a coarse k-mesh, and r²SCAN's change of stress on a fine one corrects for that, except in a magnetic or correlated insulator, or where a strain nearly closes r²SCAN's gap. The moduli are Hill's means at 0 K. The DFT code relaxes the crystal and each strained cell's atoms, and gives the stresses. Our own scripts combine them and fit the constants."}, "notes": ["The DFT code strained the relaxed crystal in HSEsol. Its stresses are corrected for a coarse k-mesh by runs of r²SCAN."], "values": {"bulk_modulus_in_GPa": 117, "shear_modulus_in_GPa": 40, "Young's_modulus_in_GPa": 108}, "structure": {"cell": {"a": 2.828, "c": 4.502}, "sites": [["Cu", "2b", "1/3", "2/3", 0], ["H", "2b", "1/3", "2/3", 0.3822]], "relaxed_in": "HSEsol", "starting_structure": "a measured one from the Crystallography Open Database"}, "notes_on_the_results": {"notes": ["Elastic constants in GPa (atoms relaxed under strains of about 1%, x along a and y in the plane of a and b): C₁₁ = 169, C₁₂ = 92.5, C₁₃ = 90.3, C₃₃ = 169, C₄₄ = 42.0.", "A polycrystal, by Hill's mean: bulk modulus 117 GPa, shear modulus 40.0 GPa, Young's modulus 108 GPa, Poisson's ratio 0.35.", "Held at the hybrid's lattice and not its own, and with its atoms relaxed, r²SCAN gives a bulk modulus of 124 GPa and a shear modulus of 37.2 GPa."]}, "run_times": {"this_calculation": ["r²SCAN relaxation in a fixed cell for the elastic constants, 3 runs (4 atoms, 2,025 k-points, 3 steps): 6 s each on 4 vCPUs (AMD EPYC), summing to 18 s.", "r²SCAN relaxation in a fixed cell for the elastic constants, 2 runs (4 atoms, 2,025 k-points, 3 steps): 8 to 13 s each on 16 vCPUs.", "HSEsol relaxation in a fixed cell for the elastic constants, 4 runs (4 atoms, 320 k-points): from 13 s (2 steps) to 32 s (3 steps) on 16 vCPUs, summing to 97 s.", "r²SCAN single point for the elastic constants, 8 runs (4 atoms): from 3 s (320 k-points) to 9 s (2,025 k-points) on 4 vCPUs (AMD EPYC), summing to 40 s.", "Together these used 35 vCPU-minutes."]}}